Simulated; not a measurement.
{"material": "HfO2 with N on 1.56% of the anion sites and H on 1.56% of the anion sites, stress-free", "series": ["Fluorite oxides with 1 N on anion sites and 1 H on anion sites, in a cell of 32 formula units, stress-free: the host changes", "HfO2 with 1 N on anion sites and 1 X on anion sites, in a cell of 32 formula units, stress-free: the element X changes", "HfO2 with n N on anion sites and n H on anion sites, in a cell of 32 formula units, stress-free: the number n changes"], "method": "Plane-wave PAW DFT in our DFT code, with static nuclei, in a neutral periodic cell of 32 formula units, Hf32O62NH. Structures were searched with the learned potential PET-MAD, which also proposed the steps, and relaxed on r²SCAN+rVV10's forces at the k-point (¼, ¼, ¼). Values in r²SCAN, PBEsol and LDA are each relaxed again in that functional, on its own lattice, and HSE06's are single points on the r²SCAN+rVV10 structures. Energies, gaps and charges are taken on four k-points that include Γ, after a search for lower electronic states, which also tries spin in the main method, and in the others if the gap is narrow. A gap is between the last filled and the first empty level there, a defect's included. The smooth cutoff is centred at 570 eV, or 510 eV in HSE06. The cell's edges are free and its angles held. The polar phase's long axis is a, its polar and spacer layers alternate along b, and its polar axis is c. Space groups are those of the pure oxides. The starting state was tested for a plateau by relaxing its atoms further, towards 0.001 eV/Å, and then its cell if they moved, and any fall of over 0.5 meV per formula unit was kept. The reversed states and any minimum on a route weren't tested so. Coordinations are Hoppe's effective ones, with their weighted bond lengths. The dopants' and vacancies' sites aren't searched again in the reversed state, so it can differ in energy. Uniform reversal is a climbing elastic band on which the rows of anions along c are held in step, as is the ions' net shift along a and b. The atoms are otherwise free. A barrier is its top over the starting state. That top wasn't tested for a second unstable direction, so a lower way may lie beside it. The polarisation is half the charge that a reversal moves along c, by Berry phases. Those phases, and the images' and the reversed state's energies, are at (¼, ¼, ¼). The steepest slope is the field along c at which the band's own path would run downhill throughout. Nothing is relaxed in a field, so it only estimates the intrinsic coercive field. Real films switch by nuclei and moving walls, at lower fields. The free path holds no atoms, and its barrier depends on the cell's size. It was searched with PET-MAD, on which its way between the saddles rests. The other methods have only the saddle that is highest in the main one.", "known_errors": ["The checks against measurements give mean differences, for r²SCAN+rVV10 unless another method is named. Our marks were set beforehand. A value's is in brackets, and changes between compositions or stresses have to be within 50% of their size, with 80% going the right way.", "The polarisation by the tetragonal route, against spontaneous ones inferred from Y-doped HfO2 films: 12% off on 3 values (mark 20%). This met our marks.", "That polarisation, against √3 times the remanent one of (111) HfO2 films with Ce, Y or Zr: 2.1 times as large on 5 values (mark 20%); the changes are 46% off; 2 of 2 go the right way. This missed our marks. A remanent value counts only the part of a film that is polar and switches.", "The steepest slope of a uniform reversal's energy against its polarisation, on the route where it's least, against the coercive fields along c of (111) HfO2 films with Ce, Y or Zr: 7.7 times as large on 5 values (mark 50%). This missed our marks. Films switch by nuclei and moving walls.", "Barriers have no measured values. Other dopants weren't checked, nor the effects of vacancies or strain.", "VASP's r²SCAN+rVV10 differs by 4% on 22 barriers (of 74 meV per formula unit on average).", "In undoped crystals, on 24 barriers (of 106 meV per formula unit on average), the differences from the RPA are 5% for r²SCAN+rVV10, 7% for r²SCAN, 5% for PBEsol, 9% for LDA and 12% for HSE06.", "The free path is searched twice, the second time harder, and the lower sound one is kept. ", "Our DFT code warns that the Berry phases' mesh is coarse, but 2×2×4 k-points changed 15 polarisations by 0.3% at most.", "Another quasi-random arrangement of the dopants changed 48 uniform barriers by 11% on average, and 37 meV per formula unit at most."], "starting_state": {"r²SCAN+rVV10": {"a_b_c_A": [5.228, 5.017, 5.05], "volume_per_cation_site_A3": 33.12, "by_element": {"Hf": {"coordination": 6.8, "bond_A": 2.132, "bader_charge_e": 2.72}, "O": {"coordination": 3.4, "bond_A": 2.13, "bader_charge_e": -1.37}, "N": {"coordination": 4.0, "bond_A": 2.123, "bader_charge_e": -1.75}, "H": {"coordination": 2.8, "bond_A": 2.158, "bader_charge_e": -0.65}}, "mean_anion_shifts_from_fluorite_A": {"tetragonal_along_a": 0.348, "polar_along_c": 0.285, "antipolar_along_c": 0.283}}, "gap_eV": {"r²SCAN+rVV10": 4.43, "HSE06": 5.44}}, "uniform_reversal": {"by the tetragonal structure": {"motion": "The threefold oxygens go back through their fluorite sites, and the same layers end polar.", "barrier_meV_per_formula_unit": {"r²SCAN+rVV10": 81.3, "r²SCAN": 81.3, "PBEsol": 76.1, "LDA": 74.2, "HSE06": 76.7}, "polarisation_uC_per_cm2": {"r²SCAN+rVV10": 52.8, "r²SCAN": 51.0, "PBEsol": 53.1, "LDA": 55.4}, "steepest_slope_as_a_field_there_and_back_MV_per_cm": {"r²SCAN+rVV10": [18.8, 18.1], "r²SCAN": [18.6, 17.8], "PBEsol": [19.1, 17.9], "LDA": [18.4, 17.7]}, "reversed_state's_energy_meV_per_formula_unit": {"r²SCAN+rVV10": 3.4, "r²SCAN": 3.1, "PBEsol": 3.0, "LDA": 3.3}, "r²SCAN+rVV10": {"band": "It began as a straight one by the undistorted tetragonal structure, since a band by way of the relaxed tetragonal minimum was higher.", "anions'_mean_travel_against_the_cations_A": 0.567, "effective_charge_of_an_anion_over_that_travel_e": -1.92, "images": {"charge_switched_uC_per_cm2": [0.0, 13.4, 20.4, 28.3, 36.5, 52.2, 69.0, 77.0, 84.8, 91.9, 98.6, 105.5], "energy_meV_per_formula_unit": [0.0, 9.3, 31.9, 58.0, 76.5, 81.3, 78.1, 81.0, 77.1, 60.1, 34.9, 12.6, 3.4], "largest_force_left_eV_per_A": 0.04}}, "top": {"r²SCAN+rVV10": {"a_b_c_A": [5.189, 5.048, 5.053], "volume_per_cation_site_A3": 33.09, "by_element": {"Hf": {"coordination": 6.4, "bond_A": 2.13, "bader_charge_e": 2.73}, "O": {"coordination": 3.2, "bond_A": 2.13, "bader_charge_e": -1.37}, "N": {"coordination": 3.8, "bond_A": 2.123, "bader_charge_e": -1.76}, "H": {"coordination": 2.3, "bond_A": 2.059, "bader_charge_e": -0.63}}, "mean_anion_shifts_from_fluorite_A": {"tetragonal_along_a": 0.281, "polar_along_c": 0.08, "antipolar_along_c": 0.047}}, "gap_eV": {"r²SCAN+rVV10": 4.69, "HSE06": 5.73}}}, "with the layers changing roles": {"motion": "The spacer layers turn polar as the polar ones turn into spacers. Halfway is the Pbcn structure, or the tetragonal one where the antipolar shift vanishes.", "barrier_meV_per_formula_unit": {"r²SCAN+rVV10": 104.2, "r²SCAN": 76.9, "PBEsol": 101.9, "LDA": 146.3, "HSE06": 64.4}, "HSE06_along_the_band": {"about": "The r²SCAN+rVV10 top is image 8, where the start is 0. HSE06 was run on each inner image whose r²SCAN+rVV10 energy over the start is positive and exceeds 80% of HSE06's at that top, and its highest counts as its top. Its own path wasn't relaxed.", "energy_by_image_meV_per_formula_unit": {"2": 38.7, "3": 56.7, "4": 53.5, "5": 31.6, "6": 15.6, "7": 35.6, "8": 61.6, "9": 64.4, "10": 48.3}}, "another_way": "In r²SCAN+rVV10 this band keeps an antipolar shift halfway, as the Pbcn structure does. A second band to the same state, begun by the tetragonal structure, has a barrier of 86.7 meV per formula unit. So this route's other values aren't for the lowest way to that state.", "polarisation_uC_per_cm2": {"r²SCAN+rVV10": 53.8, "r²SCAN": 51.8, "PBEsol": 54.1, "LDA": 56.6}, "steepest_slope_as_a_field_there_and_back_MV_per_cm": {"r²SCAN+rVV10": [18.1, 15.9], "r²SCAN": [19.1, 14.1], "PBEsol": [17.6, 15.2], "LDA": [22.5, 19.7]}, "reversed_state's_energy_meV_per_formula_unit": {"r²SCAN+rVV10": 17.6, "r²SCAN": 17.6, "PBEsol": 17.4, "LDA": 18.2}, "antipolar_shift_near_halfway_A": {"r²SCAN+rVV10": 0.4, "r²SCAN": 0.4, "PBEsol": 0.39, "LDA": 0.35}, "r²SCAN+rVV10": {"anions'_mean_travel_against_the_cations_A": 0.571, "effective_charge_of_an_anion_over_that_travel_e": -1.95, "images": {"charge_switched_uC_per_cm2": [0.0, 10.6, 22.1, 32.5, 40.8, 48.9, 54.2, 58.9, 67.5, 76.1, 86.3, 97.7, 107.5], "energy_meV_per_formula_unit": [0.0, 17.9, 59.7, 90.5, 99.2, 90.6, 83.3, 93.2, 104.4, 95.2, 67.1, 31.8, 17.6], "largest_force_left_eV_per_A": 0.05}}, "top": {"r²SCAN+rVV10": {"a_b_c_A": [5.504, 4.998, 5.119], "volume_per_cation_site_A3": 35.2, "by_element": {"Hf": {"coordination": 5.8, "bond_A": 2.085, "bader_charge_e": 2.73}, "O": {"coordination": 2.9, "bond_A": 2.086, "bader_charge_e": -1.37}, "N": {"coordination": 3.0, "bond_A": 2.047, "bader_charge_e": -1.74}, "H": {"coordination": 2.8, "bond_A": 2.112, "bader_charge_e": -0.66}}, "mean_anion_shifts_from_fluorite_A": {"tetragonal_along_a": 0.48, "polar_along_c": -0.083, "antipolar_along_c": 0.311}}, "gap_eV": {"r²SCAN+rVV10": 4.28, "HSE06": 5.25}}}, "across the cation planes": {"motion": "The threefold oxygens go on through a plane of cations, by the Pbcm structure. That moves charge the opposite way to the other two routes.", "barrier_meV_per_formula_unit": {"r²SCAN+rVV10": 161.3, "r²SCAN": 174.2, "PBEsol": 160.0, "LDA": 156.3, "HSE06": 189.7}, "polarisation_uC_per_cm2": {"r²SCAN+rVV10": 67.5, "r²SCAN": 68.6, "PBEsol": 67.2, "LDA": 67.0}, "steepest_slope_as_a_field_there_and_back_MV_per_cm": {"r²SCAN+rVV10": [19.2, 18.9], "r²SCAN": [19.9, 19.9], "PBEsol": [20.4, 20.5], "LDA": [20.4, 20.3]}, "reversed_state's_energy_meV_per_formula_unit": {"r²SCAN+rVV10": 5.4, "r²SCAN": 5.2, "PBEsol": 4.9, "LDA": 5.2}, "r²SCAN+rVV10": {"anions'_mean_travel_against_the_cations_A": 0.694, "effective_charge_of_an_anion_over_that_travel_e": -2.01, "images": {"charge_switched_uC_per_cm2": [0.0, 7.9, 18.7, 32.5, 49.9, 71.4, 87.8, 102.9, 116.4, 127.1, 134.9], "energy_meV_per_formula_unit": [0.0, 10.9, 45.8, 99.8, 147.5, 161.1, 146.3, 102.2, 50.0, 15.8, 5.4], "largest_force_left_eV_per_A": 0.07}}, "top": {"r²SCAN+rVV10": {"a_b_c_A": [5.241, 4.947, 4.991], "volume_per_cation_site_A3": 32.35, "by_element": {"Hf": {"coordination": 6.3, "bond_A": 2.12, "bader_charge_e": 2.71}, "O": {"coordination": 3.2, "bond_A": 2.111, "bader_charge_e": -1.36}, "N": {"coordination": 4.0, "bond_A": 2.1, "bader_charge_e": -1.72}, "H": {"coordination": 2.5, "bond_A": 2.129, "bader_charge_e": -0.64}}, "mean_anion_shifts_from_fluorite_A": {"tetragonal_along_a": 0.38, "polar_along_c": 0.647, "antipolar_along_c": 0.644}}, "gap_eV": {"r²SCAN+rVV10": 4.32, "HSE06": 5.35}}}}, "easiest_uniform_route": {"r²SCAN+rVV10": "by the tetragonal structure", "r²SCAN": "with the layers changing roles", "PBEsol": "by the tetragonal structure", "LDA": "by the tetragonal structure", "HSE06": "with the layers changing roles", "note": "r²SCAN+rVV10 counts the second band with the layers changing roles. The other methods have only the first bands."}, "lowest_free_path_found": {"search": "PET-MAD relaxed 14 paths, towards 3 reversed states. The one that was kept, by its r²SCAN+rVV10 top, began as the route across the cation planes, taken by single rows of oxygen. It has 6 high summits in PET-MAD, of which r²SCAN+rVV10 refined 1. No path began from the second, lower band with the layers changing roles, which might have led to a lower one.", "barrier_meV_per_formula_unit": {"r²SCAN+rVV10": 55.4, "r²SCAN": 59.3, "PBEsol": 54.2, "LDA": 54.2, "HSE06": 64.4}, "PET-MAD": {"deepest_well_on_the_way_under_both_polar_states_meV_per_formula_unit": 14}, "r²SCAN+rVV10": {"barrier_eV_per_cell": 1.77, "barrier_over_the_lowest_uniform_one": 0.68, "rows_of_oxygen_at_the_top": {"under a fifth of the way": 5, "on their way": 3, "over four fifths of the way": 0}}, "top": {"r²SCAN+rVV10": {"a_b_c_A": [5.224, 4.991, 5.047], "volume_per_cation_site_A3": 32.9, "by_element": {"Hf": {"coordination": 6.7, "bond_A": 2.13, "bader_charge_e": 2.72}, "O": {"coordination": 3.4, "bond_A": 2.127, "bader_charge_e": -1.36}, "N": {"coordination": 4.0, "bond_A": 2.101, "bader_charge_e": -1.74}, "H": {"coordination": 2.6, "bond_A": 2.15, "bader_charge_e": -0.64}}, "mean_anion_shifts_from_fluorite_A": {"tetragonal_along_a": 0.349, "polar_along_c": 0.452, "antipolar_along_c": 0.454}}, "gap_eV": {"r²SCAN+rVV10": 4.42, "HSE06": 5.44}}}, "changes": {"from": "HfO2, stress-free", "the barrier to uniform reversal by the tetragonal structure, in meV per formula unit": {"r²SCAN+rVV10": -4.3, "r²SCAN": -3.3, "PBEsol": -3.7, "LDA": -4.7, "HSE06": -3.5, "methods_agree_on_the_sign": "yes"}, "the barrier to uniform reversal with the layers changing roles, in meV per formula unit": {"r²SCAN+rVV10": 11.4, "r²SCAN": 11.4, "PBEsol": 11.6, "LDA": 11.7, "HSE06": 12.4, "methods_agree_on_the_sign": "yes"}, "the barrier to uniform reversal across the cation planes, in meV per formula unit": {"r²SCAN+rVV10": -6.4, "r²SCAN": -7.8, "PBEsol": -10.5, "LDA": -9.9, "HSE06": -10.4, "methods_agree_on_the_sign": "yes"}, "the barrier on the lowest free path found, in meV per formula unit": {"r²SCAN+rVV10": -5.5, "r²SCAN": -6.1, "PBEsol": -5.8, "LDA": -5.5, "methods_agree_on_the_sign": "yes"}, "the polarisation that reverses by the tetragonal structure, in μC/cm²": {"r²SCAN+rVV10": -1.1, "r²SCAN": -1.2, "PBEsol": -1.3, "LDA": -1.5, "methods_agree_on_the_sign": "yes"}, "the polarisation that reverses across the cation planes, in μC/cm²": {"r²SCAN+rVV10": -0.7, "r²SCAN": -0.7, "PBEsol": -0.5, "LDA": -0.4, "methods_agree_on_the_sign": "yes"}}, "r²SCAN+rVV10_structure_at_the_top_by_the_tetragonal_structure": {"cell_A": [[10.378, 0.0, 0.0], [0.0, 10.096, 0.0], [0.0, 0.0, 10.106]], "fractional_positions": {"Hf": "0.0021 0.0022 0.0141; 0.0059 0.0017 0.5110; 0.9929 0.2480 0.2617; 0.9976 0.2493 0.7632; 0.0052 0.5015 0.0122; 0.0032 0.4999 0.5125; 0.9966 0.7487 0.2611; 0.9974 0.7493 0.7622; 0.2480 0.0087 0.2585; 0.2474 0.0015 0.7626; 0.2528 0.2414 0.0133; 0.2535 0.2496 0.5146; 0.2431 0.5050 0.2677; 0.2463 0.5038 0.7635; 0.2529 0.7503 0.0123; 0.2541 0.7531 0.5137; 0.4994 0.0078 0.0201; 0.5028 0.9998 0.5161; 0.4985 0.2404 0.2665; 0.4975 0.2499 0.7667; 0.5077 0.5054 0.0101; 0.5008 0.4996 0.5132; 0.4949 0.7465 0.2635; 0.4977 0.7518 0.7654; 0.7457 0.9990 0.2641; 0.7473 0.9995 0.7639; 0.7524 0.2466 0.0118; 0.7545 0.2475 0.5144; 0.7432 0.5006 0.2652; 0.7479 0.5021 0.7615; 0.7549 0.7484 0.0119; 0.7546 0.7479 0.5140", "O": "0.1383 0.1309 0.1403; 0.1024 0.1332 0.3902; 0.1505 0.1307 0.6411; 0.1028 0.1318 0.8925; 0.0946 0.3840 0.1526; 0.1543 0.3842 0.4028; 0.0965 0.3829 0.6504; 0.1572 0.3858 0.9009; 0.1490 0.6321 0.1420; 0.1011 0.6295 0.3903; 0.1500 0.6318 0.6420; 0.1031 0.6325 0.8923; 0.0951 0.8837 0.1501; 0.1582 0.8864 0.4013; 0.0970 0.8830 0.6502; 0.1556 0.8849 0.9009; 0.3523 0.1173 0.3986; 0.4017 0.1232 0.6423; 0.3511 0.1222 0.8851; 0.4000 0.3719 0.3887; 0.3475 0.3711 0.6496; 0.4060 0.3646 0.9113; 0.3975 0.6079 0.1452; 0.3489 0.6222 0.3925; 0.4012 0.6230 0.6411; 0.3543 0.6210 0.8913; 0.3437 0.8614 0.1545; 0.4092 0.8643 0.4033; 0.3484 0.8711 0.6497; 0.4048 0.8693 0.9024; 0.6483 0.1295 0.1423; 0.6036 0.1256 0.3922; 0.6508 0.1304 0.6431; 0.6016 0.1311 0.8934; 0.5829 0.3829 0.1512; 0.6540 0.3797 0.4013; 0.5954 0.3828 0.6498; 0.6563 0.3838 0.8992; 0.6485 0.6304 0.1411; 0.5997 0.6269 0.3915; 0.6501 0.6302 0.6416; 0.6052 0.6323 0.8905; 0.5930 0.8837 0.1530; 0.6571 0.8803 0.4020; 0.5974 0.8831 0.6521; 0.6568 0.8819 0.9005; 0.8944 0.1186 0.1415; 0.8524 0.1183 0.3922; 0.9016 0.1193 0.6419; 0.8523 0.1186 0.8918; 0.8392 0.3653 0.1517; 0.9043 0.3667 0.4004; 0.8468 0.3671 0.6503; 0.9066 0.3651 0.9023; 0.8994 0.6180 0.1416; 0.8502 0.6182 0.3916; 0.9005 0.6190 0.6417; 0.8535 0.6182 0.8913; 0.8451 0.8659 0.1508; 0.9075 0.8658 0.4008; 0.8468 0.8661 0.6510; 0.9063 0.8659 0.9009", "N": "0.3886 0.1300 0.1404", "H": "0.3287 0.3712 0.1494"}}, "run_times": ["tighter r²SCAN+rVV10 relaxations of the phases in our DFT code, 5 runs (96 atoms): 57 to 87 s each on 8 vCPUs (AMD EPYC 9755).", "one route's r²SCAN+rVV10 relaxations and elastic bands in our DFT code, with starts and steps from PET-MAD, 5 runs (96 atoms): 726 to 1,130 s each on 8 vCPUs (AMD EPYC 9755).", "a search for paths with PET-MAD, and its r²SCAN+rVV10 saddles in our DFT code, 2 runs (96 atoms): 1,075 to 1,252 s each on 16 vCPUs (AMD EPYC 9755, Intel Xeon 6975P-C).", "r²SCAN+rVV10 single points in our DFT code, with a search for lower electronic states and Bader charges (96 atoms): 2,619 s on 8 vCPUs (AMD EPYC 9755).", "the phases, bands and saddle relaxed again in r²SCAN, in our DFT code, with steps from PET-MAD (96 atoms): 2,141 s on 8 vCPUs (AMD EPYC 9755).", "tighter r²SCAN relaxations of the phases in our DFT code (96 atoms): 680 s on 8 vCPUs (AMD EPYC 9755).", "r²SCAN single points in our DFT code, with a search for lower electronic states (96 atoms): 1,135 s on 8 vCPUs (AMD EPYC 9755).", "the phases, bands and saddle relaxed again in PBEsol, in our DFT code, with steps from PET-MAD (96 atoms): 2,623 s on 8 vCPUs (AMD EPYC 9755).", "tighter PBEsol relaxations of the phases in our DFT code (96 atoms): 291 s on 8 vCPUs (AMD EPYC 9755).", "PBEsol single points in our DFT code, with a search for lower electronic states (96 atoms): 225 s on 8 vCPUs (AMD EPYC 9755).", "the phases, bands and saddle relaxed again in LDA, in our DFT code, with steps from PET-MAD (96 atoms): 2,109 s on 8 vCPUs (AMD EPYC 9755).", "tighter LDA relaxations of the phases in our DFT code (96 atoms): 356 s on 8 vCPUs (AMD EPYC 9755).", "LDA single points in our DFT code, with a search for lower electronic states (96 atoms): 283 s on 8 vCPUs (AMD EPYC 9755).", "HSE06 single points in our DFT code, with a search for lower electronic states, 2 runs (96 atoms): 82 to 91 s each on one H100.", "r²SCAN+rVV10 single points in our DFT code, with a search for lower electronic states and Berry phases (96 atoms): 2,825 s on 8 vCPUs (AMD EPYC 9755).", "r²SCAN single points in our DFT code, with a search for lower electronic states and Berry phases (96 atoms): 3,067 s on 8 vCPUs (AMD EPYC 9755).", "PBEsol single points in our DFT code, with a search for lower electronic states and Berry phases (96 atoms): 762 s on 8 vCPUs (AMD EPYC 9755).", "LDA single points in our DFT code, with a search for lower electronic states and Berry phases (96 atoms): 668 s on 8 vCPUs (AMD EPYC 9755).", "r²SCAN+rVV10 single points in our DFT code, with a search for lower electronic states (96 atoms): 268 s on 8 vCPUs (AMD EPYC 9755)."]}